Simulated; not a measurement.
{"what": "the F 1s, Al 2p and O 1s XPS lines at a defect", "defect": "a vacancy of O", "passivant": "2 F", "place": "1.2 Å into the amorphous Al₂O₃ from interface 1, amorphous Al₂O₃ under amorphous SiO₂", "stack": "amorphous Al₂O₃ on amorphous SiO₂", "series": ["XPS lines: the passivants of one O vacancy (at O118, a vacancy of O) in a stack of amorphous Al₂O₃ on amorphous SiO₂, by the passivant"], "model": "The clean cell has 235 atoms and is 11.0 × 11.0 Å in the plane. It repeats 11 Å of amorphous Al₂O₃ and 13 Å of amorphous SiO₂, with no vacuum. The periodic stack has 11 Å of amorphous Al₂O₃ and 13 Å of amorphous SiO₂, with two abrupt interfaces and no hydrogen. Both glasses were melted and quenched together, with walls to keep their cations from mixing, on the learned potential NEP89, and then annealed on the learned potential PET-MAD, while a restraint kept the layers from polarising along the normal. This one was chosen from 8 that r²SCAN relaxed, by their energies, gaps, built-in fields and odd coordinations. r²SCAN aged it by keeping whichever of 140 local disturbances lowered it, and relaxed its atoms and its period at a fixed area. It is one model of many possible local structures.", "method": "XPS binding energies by ΔSCF in VASP 6.6.1, with plane waves to 420 eV and PAW potentials, in the screened hybrid HSE06, the meta-GGA r²SCAN and the GGA PBEsol, each self-consistent. A binding energy is the total energy with one core electron taken from one atom, less the ground state's, with the atoms held. The valence electrons relax about the hole. The hole is spherical and has no spin, and the other core electrons are frozen, so there are no multiplets, spin–orbit splittings, satellites or widths. The structures were relaxed beforehand in our DFT code's HSE06. The runs have the one k-point (¼, ¼, ¼). The electron leaves the cell, and the hole's periodic images are removed by this study's own solution of Komsa and Pasquarello's model, with the layers' calculated optical permittivities. That leaves a lone hole at its nearest interface, with the thick layer on each side going on for ever, and with any layer of under 8.5 Å between them as it is. No layer has free carriers. The defect has the lowest form that a search found near its site, from starts that were built by rule or proposed by learned potentials. It's named as it was built, and its bonds show what it became. Only a few of the added and near atoms have a hole. Most near ones were picked for a bond to an added atom or for the largest change of their potential in our DFT code, so they aren't typical. Each charge has the spin that a search for lower electronic states found in our DFT code, and keeps it with the hole. Of the charges that stayed at the defect, those given are up to three that HSE06 has lowest as the Fermi level crosses the gap of amorphous Al₂O₃, with the one at its top, and the neutral one of a bare O vacancy. None under −4 was tried, and those over +4 only for some impurities and added protons. The defect's own images are removed by that model too, with static permittivities, and its cell is lined up with the clean stack at the far atoms. The PAW files are Al_GW, F, O and Si_GW. VASP's warning from BRMIX comes once, as a charged cell's run starts from neutral atoms' densities, and is harmless there. Where mixing didn't settle, a run went on by direct minimisation, and any error from FEXCP is that first try's.", "known_errors": "Against measurements, this study's HSE06 values (r²SCAN's at metals) were off on average by 0.32 eV (28.4%) in 55 shifts of atoms at interfaces or defects (with the right sign in 50 of the 51 of 0.3 eV or more), 0.33 eV (12.1%) in 16 shifts between layers (with the right sign in 16 of the 16 of 0.3 eV or more) and 0.42 eV (42% of a typical shift of 1 eV) in 38 lines counted from another element's or from a metal's Fermi level. Our marks are 25% with nine right signs in ten for each of the first two groups, and 0.5 eV for the third. By those, the first misses. Without GeO₂'s values, whose miss led us to change Ge's PAW file, the first group was 0.29 eV (26.6%) off, and the first misses. 49 more measured values have no calculated one. A measured peak's assignment to a bonding is itself often inferred, and some were measured on another shell, as Ga's and Ge's 3d. Of the shifts in the first two groups, O's 12 were 0.50 eV (32.1%) off. As a test of the frozen core, HSE06's shifts between gas molecules were set against all-electron ΔSCF in PySCF: F 1s was, on average over 9 shifts, 0.05 eV (3%) off, mostly too large; Al 2p was, on average over 2 shifts, 0.15 eV (12%) off; O 1s was, on average over 15 shifts, 0.02 eV (1%) off. In r²SCAN, a cell of twice the area moved six shifts in three clean stacks by up to 0.04 eV (4% of a shift of 1 eV), and a 4 × 4 mesh of k-points by up to 0.01. A shift between two layers includes this model's interface dipole. Its error can only be judged from the band offsets, which have the functional's own error too. Over this study's defects the size checks average 0.02, 0.03 and 0.07 eV at charges 0, ±1 and ±2 (about 9, 3 and 6% of the initial-state changes), though far-reaching forms have none. At ±3 and ±4, where few have one, the correction for the defect's images averages 0.4 eV (25%). No higher charge has one, so those are the least sure. ", "notes": ["With the defect in charge 0, 12 bonds beyond the defect's own atoms have formed or broken, so the changes include a rearrangement of the stack."], "conventions": "A shift is positive where the binding energy is higher, and counts from a layer's mean line in the clean stack: Al 2p and O 1s from that of the amorphous Al₂O₃. A mean line is that of the layer's regular inner atoms, with their mean initial state and the mean screening of up to three of them. A shift's initial-state part is that of the core's Kohn–Sham level in the ground state, and its final-state part is the rest, which comes from how the hole is screened. Each binding energy is calculated as a difference from the same line in a gas, and put on an absolute scale by the measured F 1s at 694.23 eV in HF (as given in Huang, J. Chem. Theory Comput., 20, 7990, 2024), Al 2p at 79.33 eV in Al(C₅H₇O₂)₃ (as given in Schaaf, Lawrence Berkeley Laboratory preprint LBL-4176, 1975, on an old scale that is probably about 0.2 eV low) and O 1s at 539.9 eV in H₂O (as given in Huang, J. Chem. Theory Comput., 20, 7990, 2024). A shift uses no measured value. The valence edge of amorphous Al₂O₃ is its bulk's, at the layer's middle in the clean stack, in each functional's own bands, and a crystal's includes spin–orbit coupling. Its distance from this cell's last filled level is our DFT code's, with r²SCAN's for PBEsol. A measurement from the Fermi level is higher by that level's height over the edge. An IAO charge is an atom's charge in our DFT code's intrinsic atomic orbitals, in HSE06, without the hole. Atoms keep their numbers in the clean stack. A depth counts from the plane that divides two layers, which an interface's own atoms can lie on either side of. Interface 1 is amorphous Al₂O₃ under amorphous SiO₂. Interface 2 is amorphous Al₂O₃ over amorphous SiO₂. Added atoms follow the last. A change is an atom's binding energy with the defect, less its own in the clean stack. Places in Å count from the defect's centre, with z across the layers.", "mean_lines_of_the_clean_stack": [{"line": "Al 2p", "layer": "amorphous Al₂O₃", "inner_atoms": 24, "of_which_a_hole_counts_in_the_mean": 3, "shift_eV": "the zero", "Al 2p binding energy from the valence edge of amorphous Al₂O₃, eV": {"HSE06": 72.06, "r²SCAN": 72.88, "PBEsol": 73.17}, "standard_deviation_of_their_initial_state_shifts_in_PBEsol_eV": 0.43, "slope_of_the_layer's_initial_state_shifts_along_z_in_PBEsol_eV_per_nm": -0.09, "part of the line that is screening by the other layers, in the continuum model, eV": 0.03}, {"line": "O 1s", "layer": "amorphous Al₂O₃", "inner_atoms": 36, "of_which_a_hole_counts_in_the_mean": 3, "shift_eV": "the zero", "O 1s binding energy from the valence edge of amorphous Al₂O₃, eV": {"HSE06": 528.57, "r²SCAN": 529.46, "PBEsol": 529.8}, "standard_deviation_of_their_initial_state_shifts_in_PBEsol_eV": 0.51, "slope_of_the_layer's_initial_state_shifts_along_z_in_PBEsol_eV_per_nm": -0.09, "part of the line that is screening by the other layers, in the continuum model, eV": 0.03}, {"line": "O 1s", "layer": "amorphous SiO₂", "inner_atoms": 33, "of_which_a_hole_counts_in_the_mean": 3, "shift_eV": {"HSE06": 0.68, "r²SCAN": 0.68, "PBEsol": 0.68}, "O 1s binding energy from the valence edge of amorphous Al₂O₃, eV": {"HSE06": 529.25, "r²SCAN": 530.14, "PBEsol": 530.48}, "standard_deviation_of_their_initial_state_shifts_in_PBEsol_eV": 0.16, "slope_of_the_layer's_initial_state_shifts_along_z_in_PBEsol_eV_per_nm": -0.02, "part of the line that is screening by the other layers, in the continuum model, eV": -0.04}], "the_same_atoms_in_the_clean_stack": [{"atom": "Al11", "place": "1.2 Å into the amorphous Al₂O₃ from interface 1", "bonds_angstrom": {"O57": 1.697, "O118": 1.788, "O60": 1.794, "O64": 1.804}, "iao_charge": 1.37, "Al 2p shift, eV": {"HSE06": 0.24, "r²SCAN": 0.23, "PBEsol": 0.23}, "parts_of_PBEsol's_shift_eV": {"initial_state": 0.09, "final_state": 0.14}}, {"atom": "O218", "place": "1.8 Å into the amorphous Al₂O₃ from interface 1", "bonds_angstrom": {"Al13": 1.79, "Al23": 1.872, "Al4": 1.892}, "bond_angles_degrees": [90, 131, 133], "iao_charge": -0.89, "O 1s shift, eV": {"HSE06": -0.09, "r²SCAN": -0.09, "PBEsol": -0.11}, "parts_of_PBEsol's_shift_eV": {"initial_state": -0.02, "final_state": -0.09}}], "with_the_defect": [{"charge": "0", "net_spin_moment_mu_B": 0, "Fermi levels at which our DFT code's HSE06 has it lowest of the charges that stayed at the defect, in eV over the valence edge of amorphous Al₂O₃ where that layer comes nearest, in a gap of 5.44 eV": [0.0, 5.44], "place": "1.8 Å into the amorphous Al₂O₃ from interface 1", "new_bonds_angstrom": {"Al5–O89": 2.17, "Al8–O58": 1.9, "Al8–O218": 1.99, "Al8–F237": 1.89, "Al11–F236": 1.76, "Al13–O178": 1.91, "Al16–O123": 2.19, "Al22–F236": 1.9, "Al30–O72": 2.08, "Al32–O177": 2.1, "Al32–F237": 1.91, "Al33–O125": 1.75, "Al45–O125": 2.11}, "broken_bonds_angstrom": {"Al4–O178": 2.39, "Al8–O77": 4.25, "Al8–O116": 3.3, "Al9–O125": 3.08, "Al30–O175": 2.33, "Al32–O125": 4.32, "Al33–O58": 2.45}, "atoms_with_a_hole": [{"atom": "F237", "which": "added", "place": "2.9 Å into the amorphous Al₂O₃ from interface 1", "bonds_angstrom": {"Al8": 1.895, "Al32": 1.906}, "bond_angles_degrees": [169], "iao_charge": -0.5, "F 1s binding energy from the valence edge of amorphous Al₂O₃, eV": {"HSE06": 683.72, "r²SCAN": 684.7, "PBEsol": 684.86}}, {"atom": "Al11", "which": "bonded to the added F", "place": "1.2 Å into the amorphous Al₂O₃ from interface 1", "bonds_angstrom": {"O57": 1.668, "F236": 1.756, "O60": 1.762, "O64": 1.783}, "iao_charge": 1.43, "Al 2p shift, eV": {"HSE06": 0.82, "r²SCAN": 0.8, "PBEsol": 0.79}, "parts_of_PBEsol's_shift_eV": {"initial_state": 0.5, "final_state": 0.29}, "change_eV": {"HSE06": 0.58, "r²SCAN": 0.57, "PBEsol": 0.55}, "parts_of_PBEsol's_change_eV": {"initial_state": 0.41, "final_state": 0.14}}, {"atom": "O218", "which": "4.8 Å from the defect's centre", "place": "1.6 Å into the amorphous Al₂O₃ from interface 1", "bonds_angstrom": {"Al4": 1.82, "Al23": 1.875, "Al13": 1.948, "Al8": 1.986}, "iao_charge": -0.9, "O 1s shift, eV": {"HSE06": 0.35, "r²SCAN": 0.34, "PBEsol": 0.34}, "parts_of_PBEsol's_shift_eV": {"initial_state": 0.31, "final_state": 0.03}, "change_eV": {"HSE06": 0.45, "r²SCAN": 0.44, "PBEsol": 0.45}, "parts_of_PBEsol's_change_eV": {"initial_state": 0.33, "final_state": 0.12}}], "near_atoms_angstrom": {"F236": [-0.79, -0.35, 0.61], "F237": [0.98, 0.62, -1.15], "Al11": [-1.5, 1.26, 0.59], "Al32": [-0.64, 0.26, -2.08], "O179": [-0.45, -1.46, -1.92], "O60": [-1.76, 1.34, -1.15], "O64": [-0.13, 2.4, 0.7], "Al22": [-0.46, -1.81, 1.77], "O207": [2.17, 1.25, 1.4], "Al8": [2.63, 1.27, -0.46], "O129": [-0.05, -2.98, 0.34], "O77": [1.2, -1.67, 2.26], "O116": [2.27, -1.97, -1.01], "O121": [-1.17, -0.76, 3.03], "O57": [-2.74, 1.67, 1.63], "O58": [1.97, 3.0, -0.87], "O223": [-0.06, 0.87, -3.62], "O54": [-3.35, -1.57, 1.31], "Al9": [2.45, -1.57, -2.77], "O125": [3.57, 1.2, -2.02], "O113": [2.32, -0.11, -3.82], "O218": [4.08, 2.44, 0.21]}, "PBEsol's initial-state changes of the near atoms' lines, with no hole, eV": {"Al11 2p": 0.41, "Al32 2p": 0.65, "O179 1s": 0.35, "O60 1s": 0.18, "O64 1s": 0.37, "Al22 2p": -0.08, "O207 1s": 0.43, "Al8 2p": 0.27, "O129 1s": 0.13, "O77 1s": -1.29, "O116 1s": 0.02, "O121 1s": -0.15, "O57 1s": 0.06, "O58 1s": 0.32, "O223 1s": 0.12, "O54 1s": -0.22, "Al9 2p": 0.14, "O125 1s": 0.1, "O113 1s": 0.23}}], "agreement_of_the_functionals_on_the_changes": {"margin": 0.1, "all methods": {"on_each_atom's_sign": {"agree": 2, "disagree": 0}, "on_each_pair's_order": {"agree": 0, "disagree": 0, "too_close_to_tell": 1}}, "r²SCAN against HSE06": {"on_each_atom's_sign": {"agree": 2, "disagree": 0}, "on_each_pair's_order": {"agree": 1, "disagree": 0}, "mean_difference": -0.01, "mean_absolute_difference_as_percent_of_the_mean_size": 1.9, "mean_absolute_difference_in_changes_between_atoms_as_percent_of_their_mean_size": 0.0}, "PBEsol against HSE06": {"on_each_atom's_sign": {"agree": 2, "disagree": 0}, "on_each_pair's_order": {"agree": 0, "disagree": 0, "too_close_to_tell": 1}, "mean_difference": -0.015, "mean_absolute_difference_as_percent_of_the_mean_size": 2.9, "mean_absolute_difference_in_changes_between_atoms_as_percent_of_their_mean_size": 23.1}}, "median minutes for one hole on 32 CPUs, with each functional starting from the last one's orbitals": {"PBEsol": 2.5, "r²SCAN": 3.0, "HSE06": 12.6}, "run_times": ["single points of the ground state in VASP, in PBEsol, then r²SCAN, then HSE06, 2 runs (235 to 236 atoms): 1,667 to 1,848 s each on 32 vCPUs (AMD EPYC, Intel Xeon).", "single points with a core hole in VASP, in PBEsol, then r²SCAN, then HSE06, 14 runs (235 to 236 atoms): 856 to 1,622 s each on 32 vCPUs (AMD EPYC, Intel Xeon)."]}